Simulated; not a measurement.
{"formula": "Mn3Ta2O8", "space_group": "I4_1/a", "property": "a calculation that gave no result", "of": "relaxed structure and ground state", "method": {"name": "SCAN", "program": "VASP 6.6.1", "in_general": "The crystal is relaxed with density functional theory in VASP, a plane-wave PAW code, using SCAN, a meta-GGA functional, with spin. DFT starts from a learned potential's guess (PET-MAD or PET-OMat) where that lies near the starting structure, and from the starting structure too where the guess goes far. A few collinear magnetic orders are tried wherever a moment survives, and the relaxation keeps the starting symmetry unless such an order lowers it. All this is at 0 K, for perfectly ordered crystals, without zero-point energy, spin–orbit coupling, a Hubbard U or long-range dispersion forces. VASP gives the energies, forces and stresses, and our own optimiser moves the atoms and the cell, with the stress corrected for the finite cutoff."}, "notes": ["Its times may leave out other runs that it had begun."], "structure": {"relaxed_in": null, "starting_structure": "a measured one from the Crystallography Open Database", "before_relaxation": {"space_group": "I4_1/a", "origin_choice": 2, "cell": {"a": 11.213, "c": 9.772}, "sites": [["Mn", "4a", 0, 0.25, 0.125], ["Mn", "4b", 0, 0.25, 0.625], ["Mn", "16f", 0.1206, 0.0479, 0.4031], ["Ta", "16f", 0.0776, 0.0562, 0.8703], ["O", "16f", 0.0371, 0.3971, 0.0187], ["O", "16f", 0.0491, 0.379, 0.4598], ["O", "16f", 0.0589, 0.4478, 0.7507], ["O", "16f", 0.1828, 0.4632, 0.2421]]}}, "notes_on_the_results": {"notes": ["The electrons did not reach self-consistency."]}, "run_times": {"this_calculation": ["The learned potential PET-OMat, first guess at the structure, which DFT may not use (52 atoms): 11 s on 4 vCPUs (Intel Xeon).", "VASP, SCAN single point, 11 runs (52 atoms, spin-polarised): from 15 min (2×2×2 k-mesh, light settings) to 64 min (32 k-points) on 16 vCPUs, summing to 5.8 h.", "The learned potential PET-OMat, finite-difference Hessian to precondition DFT's relaxation, 2 runs (52 atoms): 13 to 14 s each on 4 vCPUs (AMD EPYC).", "VASP, SCAN relaxation, 2 runs (52 atoms, 2×2×2 k-mesh, spin-polarised): 94 min (4 steps) and 5.0 h (12 steps) on 32 vCPUs (AMD EPYC).", "VASP, SCAN single point with band energies, with its SCF unconverged, 2 runs (52 atoms, 32 k-points, spin-polarised): 2.4 to 2.9 h each on 32 vCPUs (Intel Xeon).", "VASP, check of an input that wasn't run, unfinished: 2 s on 32 vCPUs (Intel Xeon).", "Together these used 475 vCPU-hours."]}}